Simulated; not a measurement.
{"molecule": "Si2H3", "what": "The cross section and rate for the ionisation of disilenyl radical by electrons, with its polarisability, in the gas", "formula": "H3Si2", "smiles": "[SiH]=[SiH2]", "about": "Each species is calculated as one molecule in vacuum, in its lowest form found. Molecules are chosen to fill series, and some have never been made.", "series": ["The ions of Si2Hₙ, in the gas"], "method": {"structure": "The lowest form found of the neutral, a doublet, from starts that the learned potential OrbMol-v2 proposed. It was relaxed in ωB97X-D3(BJ), in PySCF.", "cross_section": "The binary-encounter-Bethe (BEB) model of Kim and Rudd (Phys. Rev. A 50, 3954), a formula with no fitted constant, on the binding and kinetic energies of Hartree–Fock orbitals from PySCF 2.15.1. Those are in def2-TZVP. The level with the largest share (57%) of the orbital that ωB97X-D3(BJ)'s ion lacks is moved to ωB97M-V's vertical ionisation energy, as is any that lies above that, and the others keep Hartree–Fock's energies, which are often too deep. The rates depend strongly on those levels, so they're rougher than the peak. It's the total over all the ions that a collision gives, but leaves out excitation followed by autoionisation. Orbitals of like energies are listed together. Atoms beyond Ne have that basis uncontracted, and SBKJC core potentials, after Huo and Kim (Chem. Phys. Lett. 319, 576). Ionisation from those cores is left out.", "on_G₀W₀'s_levels": "The same sum, on ωB97X-D3(BJ)'s orbitals in that basis, with their binding energies from PySCF's G₀W₀ (density-fitted, by analytic continuation), and with no level moved. Each estimates a band of the photoelectron spectrum, without spin–orbit coupling, though beyond about 20 eV a real band often breaks up into satellites. Levels that DFT puts deeper than 40 eV only keep DFT's energies, and are marked so. A level's make-up is Löwdin's, in the free atoms' orbitals. Each spin has levels of its own, which only roughly stand for the ion's multiplets.", "dipole_and_polarisability": "ωB97M-V without its VV10 term, in PySCF, with all electrons in x2c-TZVPPall and diffuse functions. The polarisability is the electronic part alone, from the dipole in small static fields."}, "checks_against_measurements": ["On 13 measured peak cross sections of main-group molecules (etchants, CO2 and halides of Si, Ga, Ge and Sn), BEB on Hartree–Fock's levels is off by a mean of 1.54 Å² (20.6%), and it misses the limits that were set beforehand (20% in values, 50% in their differences, and 85% of those with the right sign). Its mean signed error is -9.8%, and its largest is 3.71 Å². Its differences between related molecules are 38% off, and 10 of the 11 that are clearly not zero have the right sign. On those 13, BEB on G₀W₀'s levels is off by 22.7%, and misses the limits too. On 7 more (alcohols, oxides of nitrogen and C2H2), which are too few to judge, the two are off by 12.5% and 20.6%, or 16.1% and 19.5% with a rough value for SiMe4.", "The rates, and the cross sections away from the peak, aren't checked.", "On 240 measured photoelectron bands up to 20 eV, of 50 small closed-shell molecules with no metal (matched in order), G₀W₀ is off by a mean of 0.24 eV (1.6%) and at most 1.0 eV, which passes the limit of 3% that was set beforehand. On 58 measured first bands of closed shells, many with heavy atoms, G₀W₀ is off by a mean of 0.15 eV (1.3%) and at most 0.5 eV, which passes the limit of 3% that was set beforehand. Radicals' aren't checked.", "On 16 measured polarisabilities (of hydrides, halides, three metallocenes and OsO4), ωB97M-V is off by a mean of 0.31 Å³ (3.6%), which passes the limit of 6% that was set beforehand, as do its trends. It had no case like this one, so this counts as unchecked."], "doubts": ["Some of these results are doubtful; see the notes after them."], "vertical_ionisation_energy_eV": {"ωB97M-V": 8.35, "PBE0-D3(BJ)": 8.52, "r²SCAN-D4": 8.55, "B2GP-PLYP-D3(BJ)": 8.42, "CCSD(T)": 8.5}, "Hartree–Fock_orbitals_[binding_eV,kinetic_eV,electrons]": [[8.5, 9.9, 1, "moved to the ionisation energy"], [9.0, 11.4, 1], [9.2, 11.3, 1], [11.3, 14.5, 1], [11.5, 14.5, 1], [13.6, 14.1, 2], [16.9, 10.6, 2], [19.4, 8.0, 1], [20.6, 7.3, 1]], "BEB_cross_section_Å²": {"10 eV": 0.56, "12 eV": 1.53, "15 eV": 3.12, "20 eV": 5.31, "30 eV": 7.88, "50 eV": 9.03, "70 eV": 8.73, "100 eV": 7.86, "200 eV": 5.59, "500 eV": 3.01, "1000 eV": 1.76}, "its_peak": {"eV": 51, "Å²": 9.03}, "BEB_rate_coefficient_for_Maxwellian_electrons_m³_per_s": {"kT = 2 eV": {"value": 7.2e-16, "with_the_methods'_highest_and_lowest_ionisation_energies": [6.8e-16, 7.2e-16]}, "kT = 3 eV": {"value": 4.4e-15, "with_the_methods'_highest_and_lowest_ionisation_energies": [4.2e-15, 4.4e-15]}, "kT = 5 eV": {"value": 2.2e-14, "with_the_methods'_highest_and_lowest_ionisation_energies": [2.1e-14, 2.2e-14]}, "kT = 10 eV": {"value": 8.6e-14, "with_the_methods'_highest_and_lowest_ionisation_energies": [8.5e-14, 8.6e-14]}}, "on_G₀W₀'s_levels": {"G₀W₀_levels_[binding_eV,kinetic_eV,electrons,make-up]": [[8.6, 9.9, 1, "96% Si 3p"], [8.9, 11.8, 1, "63% Si 3p, 26% Si 3s"], [9.1, 11.9, 1, "61% Si 3p, 27% Si 3s"], [10.9, 14.5, 1, "52% Si 3p, 39% H 1s"], [11.1, 14.7, 1, "51% Si 3p, 42% H 1s"], [13.0, 14.1, 2, "54% H 1s, 42% Si 3p"], [15.7, 10.5, 2, "39% Si 3s, 38% H 1s"], [17.8, 7.7, 1, "64% Si 3s, 28% H 1s"], [18.3, 7.4, 1, "67% Si 3s, 25% H 1s"]], "BEB_cross_section_Å²": {"10 eV": 0.519, "12 eV": 1.54, "15 eV": 3.22, "20 eV": 5.66, "30 eV": 8.37, "50 eV": 9.53, "70 eV": 9.18, "100 eV": 8.24, "200 eV": 5.84, "500 eV": 3.14, "1000 eV": 1.83}, "its_peak": {"eV": 50, "Å²": 9.53}, "BEB_rate_coefficient_for_Maxwellian_electrons_m³_per_s": {"kT = 2 eV": 7.2e-16, "kT = 3 eV": 4.5e-15, "kT = 5 eV": 2.2e-14, "kT = 10 eV": 9.1e-14}, "agreement": "Its first level, at 8.59 eV, is 3% above ωB97M-V's vertical ionisation energy. Its peak is 5% above that on Hartree–Fock's levels, and its rate at kT = 3 eV is 2% above theirs."}, "in_ωB97M-V": {"dipole_moment_D": 1.02, "mean_polarisability_Å³": 11.1}, "atoms_in_ωB97X-D3(BJ)_Å": "Si 0.000 0.000 0.000; Si -1.850 0.766 1.048; H 0.564 1.408 0.118; H -3.036 -0.072 1.364; H -2.125 2.141 1.542", "notes_on_the_results": {"doubts": ["In the reference determinant of CCSD(T), Si2H3⁺ at the neutral's structure is a mixture of spins (⟨S²⟩ is 0.48, against 0.00 for a pure singlet), which makes CCSD(T) less sure."]}, "run_times": ["ωB97X-D3(BJ) relaxations of a neutral species, with its vibrations, and its single points in four functionals and with spin–orbit coupling, and its ions at that structure, its Hartree–Fock orbitals and its dipole in small fields, in PySCF (5 atoms): 171 s on 4 vCPUs (AMD EPYC).", "ωB97X-D3(BJ) single points of a neutral and its cation, with the neutral's Hartree–Fock orbitals and G0W0 levels, in PySCF (5 atoms): 26 s on 4 vCPUs (AMD EPYC)."]}